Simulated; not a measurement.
{"formula": "C13H9AlBCl6N", "space_group": "P-1", "property": "spin–orbit splittings at the band edges", "method": {"name": "r²SCAN with spin–orbit coupling", "program": "dft", "known_error": "In our tests on 11 semiconductors with no atom heavier than tellurium, r²SCAN's split-off energies were typically 5% under the measured ones (in Carrier and Wei, arXiv:cond-mat/0403409), while its gaps are usually too narrow, and its spin splittings have had only one test against measurement (Sakano et al., arXiv:1205.3005)."}, "notes": ["The bands, and so the gap, were made self-consistent with spin–orbit coupling, with no atom moved.", "The crystal has an inversion, which with time reversal keeps every level twofold, so no band's spins are split.", "Coordinates of k are in the reciprocal axes of the conventional cell."], "caution": "The crystal's structure or ground state is in some doubt; see the notes after the results.", "structure": {"cell": {"a": 8.533, "b": 9.503, "c": 11.853, "alpha": 83.7, "beta": 90.59, "gamma": 63.91}, "sites": [["N", "2i", 0.0014, 0.2197, 0.27], ["H", "2i", 0.011, 0.7161, 0.353], ["H", "2i", 0.1637, 0.2191, 0.0772], ["H", "2i", 0.1737, 0.3549, 0.519], ["H", "2i", 0.2482, 0.8724, 0.6765], ["H", "2i", 0.242, 0.8051, 0.3257], ["H", "2i", 0.358, 0.8813, 0.4893], ["H", "2i", 0.36, 0.4234, 0.3918], ["H", "2i", 0.3788, 0.3188, 0.0476], ["H", "2i", 0.4712, 0.4322, 0.2007], ["Al", "2i", 0.3849, 0.2379, 0.7653], ["B", "2i", 0.0844, 0.8071, 0.8311], ["C", "2i", 0.0032, 0.2578, 0.4685], ["C", "2i", 0.0621, 0.789, 0.6246], ["C", "2i", 0.0636, 0.7499, 0.4232], ["C", "2i", 0.1265, 0.3151, 0.4496], ["C", "2i", 0.1291, 0.2695, 0.2521], ["C", "2i", 0.1907, 0.3229, 0.343], ["C", "2i", 0.1941, 0.8379, 0.6076], ["C", "2i", 0.1907, 0.7996, 0.4084], ["C", "2i", 0.2007, 0.267, 0.146], ["C", "2i", 0.2562, 0.843, 0.5015], ["C", "2i", 0.3155, 0.3819, 0.3222], ["C", "2i", 0.3225, 0.324, 0.1294], ["C", "2i", 0.3778, 0.3849, 0.2167], ["Cl", "2i", 0.0532, -0.006, 0.8513], ["Cl", "2i", 0.1367, 0.3169, 0.8396], ["Cl", "2i", 0.2182, 0.6443, 0.926], ["Cl", "2i", 0.3799, 0.4307, 0.6485], ["Cl", "2i", 0.4055, 0.8347, 0.1082], ["Cl", "2i", 0.4274, 0.0482, 0.6675]], "relaxed_in": "r²SCAN+rVV10", "starting_structure": "a measured one from the Crystallography Open Database"}, "values": {"r²SCAN_gap_without_the_coupling_eV": 1.93, "r²SCAN_gap_with_the_coupling_eV": 1.93, "valence_top_at": "zone-boundary point k = (0.5, 0.5, 0.5)", "conduction_bottom_at": "zone-boundary point k = (0, 0.5, 0)", "valence_spin_splitting_meV": 0, "valence_spin_splitting_coefficient_α_eV_Å": 0, "conduction_spin_splitting_meV": 0, "conduction_spin_splitting_coefficient_α_eV_Å": 0}, "ground_state": {"method": "r²SCAN+rVV10", "program": "dft", "energy_above_hull_meV_per_atom": 144, "magnetic_order": "none"}, "notes_on_the_results": {"notes": ["Without the coupling, neither edge is a threefold level that lies clear of the other bands, so no split-off energy is given.", "The remaining notes are on the crystal's structure and ground state.", "In our tests on crystals of molecules, so narrow a gap in r²SCAN+rVV10 was typically 25 to 40% narrower than HSE06's, which may itself be too narrow."]}, "run_times": {"this_property": ["r²SCAN single point, 2 runs (62 atoms): 9 s (18 k-points) and 61 s (60 k-points) on 16 vCPUs.", "r²SCAN single point with band energies, 3 runs (62 atoms, 18 k-points): from 32 s (bands at 45 k-points) to 42 s (bands at 96 k-points) on 16 vCPUs, summing to 1.9 min.", "r²SCAN+SOC single point with band energies (62 atoms, 18 k-points, with a search for the band edges over many further k-points): 79 s on 16 vCPUs (Intel Xeon).", "Together these used 70 vCPU-minutes."]}}